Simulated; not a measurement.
{"formula": "CoIrGe4", "space_group": "P4/mmm", "property": "optical response and colour of a metal", "method": {"name": "r²SCAN", "program": "dft", "known_error": "In our tests on 21 metals, its reflectance near 633 nm missed the measured one by 4 percentage points in the median, but by 19 to 28 in copper, TiN and AuAl₂, and in an earlier test by 38 in VN."}, "notes": ["The spectrum is that of independent particles, without local fields or spin–orbit coupling. The free electrons' damping isn't calculated, but taken as 0.1 eV. The transitions between bands are smeared by 0.1 eV, and their lifetimes, which would smooth peaks and dips, are left out.", "A reflectance is a flat surface's at normal incidence, and the colour is that of its mirror reflection in daylight. They and ε are means over polarisations. The film is free-standing and has that mean ε, and the sunlight is AM1.5G. The sphere is far smaller than the wavelength, and a value for a range is a mean over photon energy.", "The lowest plasmon is taken as the first energy at which ε₁ rises through zero with an ε₂ under 2, or under 5 if that zero is sharp. The strongest peak of energy loss can lie far higher. Over 8 eV ε₁ often grazes zero, so the plasmon can be many eV wide, and another zero could have counted. Its energy hasn't been tested against measurement.", "The remaining notes are on the crystal's structure and ground state.", "r²SCAN puts the magnetic metals Cr, Fe and Co too low in energy beside many of their compounds, so one that has been made can seem unstable, most of all where that element is among its competing phases."], "structure": {"cell": {"a": 4.035, "c": 5.871}, "sites": [["Co", "1a", 0, 0, 0], ["Ir", "1d", 0.5, 0.5, 0.5], ["Ge", "4i", 0, 0.5, 0.2322]], "relaxed_in": "r²SCAN", "starting_structure": "a calculated one from the Alexandria database"}, "values": {"unscreened_plasma_energy_of_free_electrons_eV": 5.17, "least_unscreened_plasma_energy_over_polarisations_eV": 4.65, "polarisation_of_plasmon_and_onset": "across c", "lowest_plasmon_eV": 20.04, "interband_onset_eV": null, "reflectance_percent": {"450 nm": 50, "550 nm": 51, "633 nm": 54, "650 nm": 56}, "permittivity_at_633_nm": {"ε1": -3.3, "ε2": 16}, "interband_ε2": {"0.5 eV": 68, "0.75 eV": 60, "1 eV": 40, "1.25 eV": 25, "1.5 eV": 20, "2 eV": 16, "3 eV": 11, "5 eV": 13}, "plasmonic_quality_−ε1/ε2_at_633_nm": 0.2, "colour_CIELAB": {"L*": 77, "a*": 1, "b*": 2, "C*": 2}, "sunlight_absorbed_by_an_opaque_piece_percent": 39, "daylight_through_a_10_nm_film_percent": 28, "width_of_hyperbolic_range_eV": 0.0, "absorption_of_a_small_sphere_in_water_um2_per_um3": {"400 to 700 nm": 18, "700 to 1350 nm": 5.4}, "mean_interband_ε2_from_800_to_2500_nm": 41}, "ground_state": {"method": "r²SCAN", "program": "dft", "energy_above_hull_meV_per_atom": 71, "magnetic_order": "none"}, "notes_on_the_results": {"notes": ["The free electrons' plasma energy is 5.17 eV (5.4 across c and 4.6 along c). The plasmon is given for light polarised across c, where the crystal conducts best. That polarisation's ε₁ first rises through zero at 2.06 eV, but with an ε₂ of 15 that is too damped to count as a plasmon. The lowest zero that is sharp, or has little loss, is the plasmon at 20.04 eV.", "Up to 8 eV, the mean ε₂ of the transitions between bands has a local peak of 18 at 5.5 eV. For light polarised across c, the ε₂ of the transitions between bands is already over 1 at 0.3 eV, the lowest energy that is looked at, so no onset is given. A clear window, in which it stays under 1 just above the plasmon, is looked for only where the plasmon lies under 5 eV.", "At 633 nm, depending on the polarisation, it reflects 51% across c and 60% along c, a contrast of 9 points.", "The absorption of a small sphere of it in water has no strong, clear peak between 0.5 and 5 eV. The sphere's plasmon needs ε₁ near −3.5 and a small ε₂.", "From 2.06 eV to 2.36 eV, ε₁ is negative for one polarisation and positive for another. But to count as hyperbolic it has to be larger in size than ε₂ in both, and no such range is 0.05 eV wide. Within that stretch it comes nearest at 2.16 eV, where ε is 0.64 + 16i across c and −4.6 + 16i along c.", "The remaining notes are on the crystal's structure and ground state.", "The crystal's relaxation began in space group C2/m with 6 atoms in the primitive cell, and ended within 0.03 Å of the higher symmetry of space group P4/mmm."]}, "run_times": {"this_property": ["r²SCAN single point with independent-particle optics (6 atoms, 640 k-points, 320-point k-mesh for the optics, 86 bands, k·p interpolation between the k-points): 40 s on 4 vCPUs (AMD EPYC)."]}}